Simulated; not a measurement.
{"formula": "TlMgTiCl6", "space_group": "Cc", "property": "refractive index and optical absorption", "method": {"name": "r²SCAN+U+rVV10 by independent particles, moved to HSE06's gap, without excitons, local fields, phonons or spin–orbit coupling", "program": "dft", "known_error": "We have no test on magnets, and in our tests on 54 other crystals with direct gaps over 1.2 eV, it missed the refractive index measured below the gap by 3% on average."}, "notes": ["In a magnet one shift for all transitions is crude, and those within an ion's own shell, which colour many such crystals, are missing. If p, d or f levels of Tl form a band edge, spin–orbit coupling mixes them, which can brighten a weak or forbidden transition, though not one that parity forbids, and can shrink the spread between polarisations.", "The onsets share the error of HSE06's gap. In our tests on 44 magnetic insulators of 3d metals, HSE06 missed the measured gap, mostly an edge of absorption, by 0.7 eV on average, and was usually too wide.", "Coordinates of k are in the reciprocal axes of the conventional cell.", "The remaining notes are on the crystal's structure and ground state.", "The crystal's structure is within 0.1 Å of space group P-31c.", "In our tests on five chlorides and bromides, the gap in r²SCAN with a U was up to 1.5 eV too narrow.", "r²SCAN+U+rVV10 can choose the wrong magnetic order, or give one to a crystal that really has none.", "A U can give moments to a compound with one d electron that really has none, as it does the metal SrVO₃, and VO₂, whose ions really pair.", "With a U, an order of the d orbitals can distort a crystal far more than it really does."], "caution": "Some of these results are doubtful; see the notes after them.", "values": {"refractive_index_at_long_wavelengths": 1.82, "electronic_permittivity": 3.3, "refractive_index_at_589_nm": 1.86, "refractive_index_at_589_nm_by_polarisation": {"along b": 1.85, "at 9° from a": 1.86, "nearly perpendicular to the ab plane": 1.88}, "birefringence_at_long_wavelengths": 0.024, "birefringence_at_589_nm": 0.03, "abbe_number": null, "onset_of_direct_absorption_at_1_per_μm_eV": 2.85, "onset_above_band_gap_eV": 0.18, "onset_of_direct_absorption_at_10_per_μm_eV": 4.67, "direct_absorption_at_589_nm_per_μm": 0, "efficiency_of_an_ideal_solar_cell_0.5_μm_thick_by_direct_absorption_percent": 2.4}, "structure": {"cell": {"a": 6.427, "b": 11.132, "c": 13.768, "beta": 90.06}, "sites": [["Tl", "4a", 0, 0.0003, 0], ["Mg", "4a", 0.0058, 0.3348, 0.75], ["Ti", "4a", 0.0021, 0.3328, 0.25], ["Cl", "4a", 0.1266, 0.4973, 0.1463], ["Cl", "4a", 0.1844, 0.1873, 0.1491], ["Cl", "4a", 0.1941, 0.1845, 0.6484], ["Cl", "4a", 0.3124, 0.3143, 0.3512], ["Cl", "4a", 0.3183, 0.3115, 0.8538], ["Cl", "4a", 0.3745, 0.0047, 0.8513]], "relaxed_in": "r²SCAN+U+rVV10 (U = 1.4 eV on Ti)", "starting_structure": "a calculated one from the Alexandria database"}, "ground_state": {"method": "r²SCAN+U+rVV10", "program": "dft", "energy_above_hull_meV_per_atom": 22, "magnetic_order": "ferromagnetic", "kind_of_order_is_decided_in_this_method": false}, "notes_on_the_results": {"notes": ["Every transition is moved up by 0.96 eV, which makes the least direct gap 2.67 eV, as in HSE06. That is also its band gap.", "The transition across r²SCAN+U+rVV10's least direct gap, at the zone-boundary point k = (0, 1, 0), is forbidden or nearly so: its Kane energy 2|p|²/m is under 0.01 eV. The first transition at that point whose mean Kane energy is 1 eV or more lies 2.95 eV higher.", "Some polarisation reaches 1 per μm at 2.82 eV, but from 2.99 to 3.87 eV none does, and only at 3.93 eV do they all. The first polarisation lies at 34° from c and the last at 36° from a, 89° apart. In between, the strongest absorption falls back to 0.00 per μm, at 3.22 eV.", "Up to 10 eV, the mean ε₂, smoothed by 0.1 eV, has 5 peaks, of which the lowest in energy and the most prominent are 0.71 at 4.1 eV, 2.1 at 6.0 eV, 5.0 at 7.0 eV and 4.2 at 7.8 eV.", "The mean index rises by 0.0401 from 656 to 486 nm, for an Abbe number of 21.5, which doesn't count, since the crystal absorbs at or near those wavelengths.", "Sunlight (AM1.5G) offers 4.3 mA/cm² above the band gap of 2.67 eV, of which a film 500 nm thick on a mirror, with no reflection at its front, absorbs 1.1. With only the radiative loss of a perfect absorber with that gap, a film's efficiency would be 2.4%.", "A weaker band lies below the main absorption, and the onset at 1 per μm may be either's.", "The remaining notes are on the crystal's structure and ground state.", "The crystal's relaxation began in space group P-31c with 18 atoms in the primitive cell, and didn't keep that symmetry.", "The magnetic order is undecided, since the lowest states are too close to rank with confidence.", "The gap depends on the order: in r²SCAN+U+rVV10 and on the same k-points, another state, with opposed spins and no net moment, has a gap that is 0.07 eV wider."]}, "run_times": {"this_property": ["HSE06 single point with band energies (18 atoms, 24 k-points, bands at 5 k-points, spin-polarised): 65 s on 32 vCPUs (AMD EPYC).", "r²SCAN+U+rVV10 single point with independent-particle optics (18 atoms, 108 k-points, 176 bands, k·p interpolation between the k-points, spin-polarised): 2.4 min on 16 vCPUs (Intel Xeon).", "r²SCAN+U+rVV10 single point with independent-particle optics (18 atoms, 108 k-points, 1 k-point for the optics, 43 empty bands, spin-polarised): 3.9 min on 16 vCPUs (Intel Xeon).", "Together these used 2.2 vCPU-hours."]}}